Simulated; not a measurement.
{"formula": "K2UOSe3", "space_group": "Immm", "property": "refractive index and optical absorption", "method": {"name": "r²SCAN with spin–orbit coupling, by independent particles, with the shift that would give HSE06's gap without the coupling, and without excitons, local fields or phonons", "program": "dft", "known_error": "In our tests it missed 15 measured gaps of compounds of Tl, Pb or Bi by 0.4 eV on average, mostly too low, and eight refractive indices were 4% too high."}, "notes": ["Each transition is smeared by 0.1 eV, which limits how well an onset is placed.", "The remaining notes are on the crystal's structure and ground state.", "The ground state's two gaps alone don't show whether spin–orbit coupling has inverted the bands.", "With spin–orbit coupling a gap in r²SCAN+rVV10 is usually too narrow, unless the bands are inverted, so it needn't be nearer the real one than the gap without."], "caution": "Some of these results are doubtful; see the notes after them.", "structure": {"cell": {"a": 4.149, "b": 5.46, "c": 17.142}, "sites": [["K", "4i", 0, 0, 0.3451], ["U", "2a", 0, 0, 0], ["O", "2b", 0, 0.5, 0.5], ["Se", "2d", 0.5, 0, 0.5], ["Se", "4i", 0, 0, 0.1532]], "relaxed_in": "r²SCAN+rVV10", "starting_structure": "a calculated one from the Alexandria database"}, "values": {"refractive_index_at_long_wavelengths": 2.64, "electronic_permittivity": 7.1, "refractive_index_at_589_nm": 2.73, "refractive_index_at_589_nm_by_polarisation": {"along a": 2.34, "along b": 2.83, "along c": 3.02}, "birefringence_at_long_wavelengths": 0.758, "birefringence_at_589_nm": 0.683, "abbe_number": null, "onset_of_direct_absorption_at_1_per_μm_eV": 1.0, "onset_above_band_gap_eV": 0.1, "onset_of_direct_absorption_at_10_per_μm_eV": 1.82, "direct_absorption_at_589_nm_per_μm": 13, "efficiency_of_an_ideal_solar_cell_0.5_μm_thick_by_direct_absorption_percent": 27.7}, "ground_state": {"method": "r²SCAN+rVV10", "program": "dft", "energy_above_hull_meV_per_atom": 89, "magnetic_order": "none"}, "notes_on_the_results": {"notes": ["Every transition is moved up by 0.64 eV, which without the coupling would make the least direct gap 1.21 eV, as in HSE06. The coupling narrows r²SCAN's least direct gap by 0.31 eV, to 0.25 eV, which the shift makes 0.90 eV. It narrows r²SCAN's band gap by 0.31 eV, and the same change turns the 1.21 eV in HSE06 into 0.90 eV.", "Some polarisation reaches 1 per μm at 0.95 eV, and at 1.50 eV all of them do, a spread of 0.54 eV. By axis, it is first reached at 1.50 eV along a, 0.95 eV along b and 1.10 eV along c.", "Up to 8 eV, the mean ε₂, smoothed by 0.1 eV, has peaks of 3.6 at 1.3 eV, 5.5 at 2.5 eV, 4.8 at 5.1 eV and 5.3 at 7.9 eV.", "Light of 589 nm lies above the direct gap, so the index there is the real part of a complex one, which we haven't tested and which can change fast with the wavelength. The mean index doesn't rise from 656 nm to 486, where it is 2.75 and 2.53, so it has no Abbe number.", "The mean indices, the absorption, its onsets and the efficiency are from n and k averaged over the three principal polarisations, whose permittivities are the eigenvalues of the complex tensor. The electronic permittivity is the mean of those eigenvalues in the static limit, and so needn't be the mean index squared. At 589 nm the three polarisations have indices of 2.34, 2.83 and 3.02, and coefficients 4πk/λ of 9.6, 15 and 15 per μm. Where the polarisations differ much, a real film or powder can be far from their mean, depending on its grains' size and orientation.", "Sunlight (AM1.5G) offers 52.1 mA/cm² above the band gap of 0.90 eV, of which a film 500 nm thick on a mirror, with no reflection at its front, absorbs 49.2. With only the radiative loss of a perfect absorber with that gap, a film's efficiency would be 27.7%. That is as uncertain as the absorption near the edge.", "Without the coupling, by the same functional and shift, absorption would reach 1 per μm at 1.21 eV, which is at its band gap of 1.21 eV; the spread between polarisations would be 0.71 eV; at 589 nm the absorption would be 10 per μm and the index 2.92; a film's efficiency would be 32.7%.", "With an empty 5f shell, the real absorption can begin far under HSE06's gap. UO₃'s begins about 1 eV under it (Wei et al., Chem. Sci. 16, 6744, 2025), and uranyl salts absorb from 2.5 eV (Skrodzki et al., Sci. Rep. 8, 11629, 2018), though our HSE06 gives UO₂F₂ a gap of 5.0 eV. The shift exceeds the unshifted direct gap with the coupling, so the strength of the absorption near the edge is uncertain. r²SCAN misplaces the f levels of uranium, so the transitions from or to them are unreliable.", "The remaining notes are on the crystal's structure and ground state.", "At its size, the gap in r²SCAN+rVV10 is typically 20 to 40% too narrow, by our tests, and can be under half the real one."]}, "run_times": {"this_property": ["r²SCAN single point, 2 runs (7 atoms): 10 s (64 k-points) and 20 s (240 k-points) on 4 vCPUs (Intel Xeon).", "r²SCAN single point with band energies, 2 runs (7 atoms, 120 k-points): 13 s (bands at 5 k-points) and 22 s (bands at 121 k-points) on 4 vCPUs (Intel Xeon).", "HSE06 single point with band energies (7 atoms, 100 k-points, bands at 3 k-points): 65 s on 16 vCPUs (Intel Xeon).", "r²SCAN+SOC single point with band energies (7 atoms, 80 k-points, with a search for the band edges over many further k-points): 10 s on 16 vCPUs (Intel Xeon).", "r²SCAN+SOC ground state and band symmetries (7 atoms, 6×6×6 k-mesh): 42 s on 16 vCPUs (Intel Xeon).", "r²SCAN+SOC single point with independent-particle optics (7 atoms, 200 k-points, 5,400-point k-mesh for the optics, 96 empty bands): 24 min on 32 vCPUs (Intel Xeon).", "r²SCAN single point with independent-particle optics (7 atoms, 200 k-points, 5,400-point k-mesh for the optics, 91 bands): 62 s on 16 vCPUs (Intel Xeon).", "r²SCAN single point with independent-particle optics (7 atoms, 200 k-points, 100-point k-mesh for the optics, 91 bands, k·p interpolation between the k-points): 67 s on 4 vCPUs (Intel Xeon).", "Together these used 14 vCPU-hours."]}}